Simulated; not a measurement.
{"compound": "Cr(C9H15O2)3", "formula": "C27H45CrO6", "g_per_mol": 517.6, "ligands_with_charges_guessed_from_their_bond_lengths": {"C9H15O2": "CCCCC(C(C)=O)=C(C)[O-], bound by 2 O in the start"}, "crystal": "This packing is hypothetical. The start is the measured structure of Co(C9H15O2)3 (at 293 K, Cortijo et al., 2017, doi:10.1021/acs.inorgchem.6b03094; COD 4345632), with its Co replaced by Cr. A real crystal of the compound, if there is one, may pack or join in another way, which would probably make it less volatile. As it's used here, it's in P-1 and is made of molecules, with 2 C27H45CrO6 in a primitive cell.", "method": "Plane-wave PAW DFT in VASP 6.6.1, at 520 eV, without spin–orbit coupling. rev-vdW-DF2 relaxed the crystal, with its cell and in its starting symmetry unless a mode at Γ proved clearly unstable, and the free molecule. r²SCAN-D4, r²SCAN+rVV10 and, in all but the dearest crystals, PBE0-D4 are single points on those structures. The compound is taken to stay this crystal and to evaporate whole: melting, other crystal forms, the loss of a ligand and decomposition weren't calculated, so a value doesn't show that it can be sublimed. Each molecule is in a cube that keeps it over 9 Å from its images, with a dipole correction. The crystal's k-mesh is 2×2×1 for its energies, in a primitive cell of 7.8×11.8×15.4 Å, and repeats over at least 10.5 Å for its relaxation. PBE0's exact exchange is cut off at 7 Å in both phases. No larger or smaller molecule was tried in the vapour. Its vibrations weren't calculated, so it has no vapour pressure, and the crystal's stability is untested.", "known_errors": ["In a check against measurements, rev-vdW-DF2 met our marks for enthalpies and temperatures, but missed our mark for changes between like compounds. They're mostly halides, carbonyls, cyclopentadienyls and β-diketonates, with no amide or alkoxide. Some vibrations, single points and gases' shapes were redone after its first scores.", "On 69 measured crystals the enthalpy's mean error was 13% in rev-vdW-DF2, 13% in r²SCAN-D4, 19% in r²SCAN+rVV10 and 11% in PBE0-D4, with biases of +8%, +3%, +17% and +3%. Part of that is the measurements', as two of one compound differ by 13% on average, in the 39 that have several. In rev-vdW-DF2 the change between 92 like pairs was off by 14 kJ/mol (81% of its mean size), with the right sign in 40 of the 53 changes of 10 kJ/mol or more.", "On 29, the kelvins at which a measured pressure is reached were off by 8%, 12%, 8% and 12%, in that order of methods, and the pressures by a mean 1.0, 1.6, 1.0 and 1.7 powers of ten. For the 16 metal-organics, hypothetical packings included, log10 of the calculated pressure over the measured one averaged +1.2, +1.9, +0.1 and +2.4, and 9 M(acac)3's entropies of sublimation were 12 to 20% too high, which r²SCAN+rVV10's high enthalpies offset.", "Hypothetical packings were off by 24% in 25 enthalpies and 15% in 6 temperatures, in rev-vdW-DF2. The worst temperature, ZrBr4's, was off by -44%.", "A second DFT program, our DFT code, repeated 44 early crystals' static energies on the same structures. It differed by a mean 1.5% in r²SCAN+rVV10, but was always lower in rev-vdW-DF2: by 4 to 7% for compounds with carbon, and by up to 18% for halides.", "In small crystals, 680 eV (six tested) or finer grids (five) moved the static energies by 0.6% at most. Another 3 Å on the least vacuum and the mesh's least repeat (eleven) moved them by up to 0.3%, or 2% in SbI3. A larger cell for the vibrations moved six crystals' entropies by up to 1.6%, and their lowest optical modes by up to 7%, but in 39 whose first cell had forces of over 0.04 eV/Å it moved the entropy by up to 6%, and in 17 of those a low mode by 10 to 58%. ", "For a random 30 early molecules of over 35 atoms, a longer search of the gas's shapes, from another seed, gained at most 0.6 kJ/mol (0.3% of the static energy). "], "spin": {"net_unpaired_electrons": "3", "about": "The lowest that was found in r²SCAN, for the molecule relaxed in each of its lower spins. It's held in both phases, with the crystal's molecules parallel.", "others_in_kJ_per_mol_above_it": {"1": 103}}, "sublimation": [{"change": "Cr(C9H15O2)3, crystal → Cr(C9H15O2)3, gas", "static_energy_kJ_per_mol": {"rev-vdW-DF2": 201.8, "r²SCAN-D4": 182.3, "r²SCAN+rVV10": 209.3, "PBE0-D4": 170.5, "range": "38.8 kJ/mol, 20% of their mean size"}, "enthalpy_at_298_K_kJ_per_mol_guessed_as_2RT_less": {"rev-vdW-DF2": 196.9, "r²SCAN-D4": 177.4, "r²SCAN+rVV10": 204.4, "PBE0-D4": 165.5, "range": "38.9 kJ/mol, 21% of their mean size"}}], "parts_of_the_first_static_energy_kJ_per_mol": {"parting_the_rigid_molecules_in_rev-vdW-DF2": 222.7, "their_relaxing_in_the_gas_in_rev-vdW-DF2": -20.9, "the_D4_term_of_r²SCAN-D4": 113.9, "the_D4_term_of_PBE0-D4": 183.4}, "in_rev-vdW-DF2": {"mean_bonds_Å": {"relaxed_crystal": {"Cr–O": 1.948}, "gas": {"Cr–O": 1.948}}, "crystal": {"density_g_per_cm3": 1.281, "short_contacts_between_molecules_Å": {"O···H": 2.31, "H···H": 2.17, "C···H": 2.81, "Cr···C": 4.39}, "space_group": "P-1", "hall_symbol": "-P 1", "cell_Å_and_degrees": [7.789, 11.76, 15.367, 82.522, 76.562, 79.883], "fractional_sites": "Cr 0.3357 0.0195 0.2517; O 0.3488 0.0538 0.1231; O 0.0812 0.0768 0.2739; O 0.3734 0.1763 0.2617; O 0.3160 0.9852 0.3805; O 0.3043 0.8603 0.2437; O 0.5925 0.9674 0.2340; C 0.2280 0.1113 0.0826; C 0.9907 0.1396 0.2192; C 0.3382 0.2296 0.3335; C 0.2832 0.0579 0.4406; C 0.4171 0.7669 0.2501; C 0.6757 0.8634 0.2463; C 0.0548 0.1607 0.1257; C 0.2820 0.1794 0.4223; C 0.5962 0.7616 0.2579; C 0.2846 0.1244 0.9816; C 0.8019 0.1844 0.2638; C 0.3690 0.3546 0.3157; C 0.2518 0.0013 0.5354; C 0.3443 0.6567 0.2479; C 0.8713 0.8593 0.2437; C 0.5567 0.3218 0.0214; C 0.7260 0.3814 0.4869; C 0.1126 0.4576 0.1258; C 0.9327 0.2306 0.0679; C 0.2242 0.2550 0.5000; C 0.7086 0.6442 0.2719; C 0.7003 0.2295 0.9751; C 0.9294 0.3566 0.4577; C 0.9644 0.4906 0.2068; C 0.8134 0.1587 0.0382; C 0.0194 0.2860 0.5303; C 0.8374 0.6007 0.1869; H 0.3135 0.2133 0.9581; H 0.1789 0.1104 0.9494; H 0.4053 0.0628 0.9588; H 0.7979 0.1998 0.3333; H 0.7161 0.1182 0.2655; H 0.7444 0.2638 0.2283; H 0.4204 0.3738 0.2433; H 0.4654 0.3716 0.3530; H 0.2442 0.4140 0.3366; H 0.1102 0.0197 0.5701; H 0.3320 0.0307 0.5762; H 0.2876 0.9070 0.5329; H 0.3244 0.6084 0.3150; H 0.4352 0.5987 0.2007; H 0.2149 0.6791 0.2283; H 0.9410 0.8868 0.1749; H 0.9390 0.7738 0.2643; H 0.8890 0.9223 0.2866; H 0.4719 0.2816 0.0810; H 0.6149 0.3891 0.0438; H 0.4696 0.3671 0.9763; H 0.6681 0.3006 0.5100; H 0.6654 0.4269 0.4314; H 0.6842 0.4375 0.5427; H 0.0569 0.4504 0.0673; H 0.1932 0.3736 0.1405; H 0.2024 0.5236 0.1058; H 0.8486 0.3028 0.1039; H 0.0130 0.2729 0.0076; H 0.2786 0.2116 0.5581; H 0.2819 0.3363 0.4820; H 0.7872 0.6477 0.3226; H 0.6216 0.5785 0.3021; H 0.7896 0.2708 0.9174; H 0.6376 0.1702 0.9466; H 0.9664 0.3093 0.3967; H 0.9824 0.4399 0.4382; H 0.8874 0.4181 0.2323; H 0.0247 0.5038 0.2626; H 0.7260 0.1197 0.0978; H 0.8994 0.0853 0.0039; H 0.9894 0.3353 0.5901; H 0.9591 0.2057 0.5528; H 0.9164 0.6696 0.1530; H 0.7608 0.5854 0.1381"}, "gas": {"Cr(C9H15O2)3": {"search": "The learned potential OrbMol-v2 relaxed 112 shaken starts, with any groups turned, and no other isomer tried. DFT relaxed the shape that it has in the crystal's start, and the potential's lowest. The second ended lower, by 7.2 kJ/mol.", "ligand_atoms_at_bonding_distance": "Cr has 6 O", "dipole_D_in_r²SCAN": 1.71, "structure_Å": "Cr 0.172 0.299 0.808; O -1.287 0.886 -0.348; O 1.376 0.416 -0.723; O -0.222 -1.546 0.319; O 1.656 -0.351 1.882; O 0.536 2.150 1.292; O -1.074 0.218 2.297; C -1.347 0.775 -1.630; C 1.062 0.398 -1.971; C 0.583 -2.551 0.341; C 2.300 -1.453 1.718; C -0.263 2.954 1.900; C -1.735 1.205 2.798; C -0.259 0.459 -2.479; C 1.876 -2.541 0.914; C -1.454 2.571 2.564; C -2.712 1.078 -2.207; C 2.258 0.354 -2.897; C 0.003 -3.807 -0.273; C 3.575 -1.543 2.525; C 0.197 4.394 1.905; C -2.850 0.779 3.726; C -0.494 -3.702 -4.187; C 4.280 -3.004 -2.869; C -5.049 3.704 0.133; C -0.523 0.227 -3.954; C 2.813 -3.716 0.714; C -2.404 3.650 3.045; C 0.041 -2.287 -3.974; C 3.243 -3.342 -1.799; C -4.261 3.161 1.324; C -1.001 -1.207 -4.265; C 3.852 -3.480 -0.404; C -3.304 4.197 1.917; H -3.401 1.305 -1.385; H -3.107 0.226 -2.781; H -2.671 1.940 -2.893; H 3.170 0.417 -2.290; H 2.241 1.187 -3.617; H 2.282 -0.580 -3.478; H -1.037 -3.606 -0.559; H 0.030 -4.651 0.434; H 0.565 -4.114 -1.169; H 4.452 -1.696 1.878; H 3.540 -2.389 3.230; H 3.703 -0.610 3.087; H -0.509 5.041 1.360; H 1.178 4.452 1.419; H 0.271 4.789 2.930; H -2.776 -0.303 3.885; H -3.833 1.004 3.284; H -2.800 1.297 4.696; H -0.834 -3.848 -5.225; H 0.275 -4.462 -3.978; H -1.352 -3.901 -3.525; H 3.821 -2.917 -3.866; H 5.061 -3.779 -2.927; H 4.779 -2.046 -2.645; H -4.370 4.009 -0.679; H -5.645 4.587 0.417; H -5.741 2.951 -0.274; H -1.277 0.940 -4.326; H 0.385 0.429 -4.544; H 3.348 -3.944 1.650; H 2.243 -4.627 0.474; H -3.049 3.266 3.851; H -1.844 4.489 3.489; H 0.925 -2.125 -4.619; H 0.388 -2.178 -2.931; H 2.469 -2.555 -1.776; H 2.729 -4.283 -2.069; H -4.962 2.821 2.109; H -3.681 2.275 1.010; H -1.305 -1.267 -5.326; H -1.907 -1.426 -3.669; H 4.581 -4.311 -0.403; H 4.426 -2.562 -0.180; H -2.668 4.590 1.102; H -3.884 5.057 2.299"}}}, "run_times": ["r²SCAN single point on a molecule, to choose its spin, in VASP, 5 runs (79 atoms): 158 to 766 s each on 32 vCPUs (AMD EPYC, Intel Xeon).", "rev-vdW-DF2 relaxation of a molecule in VASP, 3 runs (79 atoms): 1,499 to 5,354 s each on 32 vCPUs (AMD EPYC).", "rev-vdW-DF2 relaxation of a crystal and its cell in VASP (158 atoms): 6,753 s on 16 vCPUs (Intel Xeon).", "single points on a crystal, up to r²SCAN+rVV10, in VASP (158 atoms): 2,234 s on 16 vCPUs (Intel Xeon).", "single points on a crystal, up to PBE0, in VASP (158 atoms): 12,291 s on 32 vCPUs (AMD EPYC).", "rev-vdW-DF2 single point on a molecule in its crystal's shape, in VASP (79 atoms): 2,476 s on 32 vCPUs (Intel Xeon).", "a search of a molecule's shapes, with the learned potential OrbMol-v2 (79 atoms): 1,352 s on 8 vCPUs (AMD EPYC).", "single points on a molecule, up to r²SCAN+rVV10, in VASP (79 atoms): 3,140 s on 32 vCPUs (AMD EPYC).", "single points on a molecule, up to PBE0, in VASP (79 atoms): 2,590 s on 32 vCPUs (Intel Xeon)."]}